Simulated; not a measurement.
{"formula": "BaPdF6", "space_group": "R-3m", "property": "phonon spectrum", "method": {"name": "harmonic phonons by finite displacements in r²SCAN", "program": "Our DFT code for the forces and phonopy 4.13 for the interpolation, with our own scripts for the force constants and sums", "known_error": "In our tests of r²SCAN, 11 of 136 crystals with a measured structure had an imaginary mode, and in 7 crystals whose lowest mode was at 20i to 73i cm⁻¹, VASP's lay within 9 cm⁻¹ of it."}, "notes": ["The force constants are from frozen waves at 8 distinct wavevectors, on a superlattice that is at least 14 Å across.", "The LO–TO splitting is from Born charges and ε∞ found by perturbation theory in our DFT code with r²SCAN.", "The optical frequencies at Γ are without the shift of the longitudinal modes.", "The zone's boundary is listed only where a wave doubles the cell.", "The dispersion's lines are in the reciprocal axes of the conventional cell, and run from Γ up to the wave that doubles the primitive cell. A point with * is interpolated, which is least sure for the lowest branches, and can make a real mode imaginary. At ζ = 0 the longitudinal modes have their shift for that direction.", "A negative frequency is an imaginary one.", "Wavevectors q are in the reciprocal axes of the conventional cell. After ≡ comes the shortest equivalent one.", "The remaining notes are on the crystal's structure and ground state.", "In our tests on compounds of Rh, Ir, Pd, Pt or Au with oxygen or a halogen, the gap in r²SCAN was typically 30 to 50% narrower than HSE06's, which may itself be too wide."], "caution": "Some of these results are doubtful; see the notes after them.", "values": {"has_imaginary_modes": true, "most_imaginary_frequency_cm-1": -50, "most_imaginary_at": "Γ", "highest_frequency_cm-1": 642, "optical_frequencies_at_gamma_cm-1": [-50, 94, 94, 124, 139, 139, 242, 242, 246, 250, 251, 251, 270, 270, 310, 553, 553, 573, 576, 576, 578], "highest_longitudinal_frequency_at_gamma_cm-1": 636, "frequencies_at_zone_boundary_cm-1": {"q = (0, 1/2, 1)": [52, 64, 85, 87, 98, 116, 118, 128, 133, 208, 213, 248, 249, 251, 266, 268, 295, 321, 541, 559, 571, 571, 600, 612], "q = (1/2, 0, 1/2)": [58, 65, 75, 77, 89, 112, 116, 132, 138, 219, 225, 247, 251, 252, 262, 270, 287, 324, 544, 547, 573, 576, 591, 642], "q = (0, 0, 3/2) ≡ (0, 1, 1/2)": [85, 98, 98, 101, 101, 104, 104, 108, 150, 189, 219, 219, 248, 248, 249, 284, 284, 345, 557, 557, 572, 575, 575, 592]}, "dispersion_cm-1": {"(ζ, 0, 0)": {"ζ = 0": [-50, 0, 0, 0, 94, 124, 139, 139, 143, 242, 242, 246, 250, 251, 253, 270, 270, 310, 553, 553, 573, 576, 578, 635], "ζ = 3/8*": [36, 42, 60, 73, 88, 116, 126, 134, 138, 222, 228, 246, 247, 254, 258, 275, 282, 316, 545, 550, 574, 579, 588, 628], "ζ = 3/4": [55, 73, 82, 88, 106, 109, 113, 128, 132, 212, 219, 235, 249, 252, 263, 279, 288, 323, 543, 548, 571, 585, 604, 612], "ζ = 9/8*": [57, 76, 77, 89, 101, 113, 119, 127, 129, 214, 220, 231, 250, 250, 264, 279, 286, 325, 544, 547, 572, 590, 602, 612], "ζ = 3/2": [52, 64, 85, 87, 98, 116, 118, 128, 133, 208, 213, 248, 249, 251, 266, 268, 295, 321, 541, 559, 571, 571, 600, 612]}, "(ζ, ζ, 0)": {"ζ = 0": [-50, 0, 0, 0, 94, 124, 139, 139, 143, 242, 242, 246, 250, 251, 253, 270, 270, 310, 553, 553, 573, 576, 578, 635], "ζ = 1/6*": [27, 30, 38, 60, 90, 124, 125, 133, 144, 229, 230, 246, 251, 253, 257, 272, 280, 314, 545, 554, 575, 576, 585, 632], "ζ = 1/4": [37, 44, 72, 82, 86, 112, 126, 126, 141, 221, 221, 247, 250, 253, 260, 272, 287, 316, 544, 555, 574, 574, 590, 627], "ζ = 1/3*": [45, 53, 82, 97, 97, 101, 117, 126, 137, 214, 215, 248, 249, 253, 263, 270, 291, 319, 545, 557, 572, 573, 594, 620], "ζ = 1/2": [52, 64, 85, 87, 98, 116, 118, 128, 133, 208, 213, 248, 249, 251, 266, 268, 295, 321, 541, 559, 571, 571, 600, 612]}, "(0, 0, ζ)": {"ζ = 0": [-50, 0, 0, 0, 94, 94, 139, 139, 172, 242, 242, 246, 250, 251, 251, 270, 270, 314, 553, 553, 576, 576, 578, 636], "ζ = 3/8*": [15, 28, 28, 79, 93, 93, 134, 134, 144, 237, 237, 245, 247, 257, 257, 273, 273, 320, 547, 547, 575, 590, 590, 633], "ζ = 3/4*": [57, 57, 83, 85, 96, 96, 124, 128, 128, 229, 229, 229, 255, 255, 260, 280, 280, 320, 544, 544, 573, 600, 600, 625], "ζ = 9/8*": [59, 82, 82, 96, 96, 120, 120, 124, 126, 207, 223, 223, 248, 248, 260, 283, 283, 332, 548, 548, 572, 590, 590, 606], "ζ = 3/2": [85, 98, 98, 101, 101, 104, 104, 108, 150, 189, 219, 219, 248, 248, 249, 284, 284, 345, 557, 557, 572, 575, 575, 592]}}, "density_of_states": {"bin_width_cm-1": 40, "percent_of_modes": [1, 10, 17, 9, 0, 9, 19, 5, 3, 0, 0, 0, 0, 8, 12, 4, 0], "percent_imaginary": 0.1}, "mean_frequency_cm-1": null, "zero_point_energy_meV_per_atom": null, "vibrational_entropy_J_per_K_mol_atoms": null, "isochoric_heat_capacity_J_per_K_mol_atoms": null}, "structure": {"cell": {"a": 7.476, "c": 7.179}, "sites": [["Ba", "3a", 0, 0, 0], ["Pd", "3b", 0, 0, 0.5], ["F", "18h", 0.1167, 0.8833, 0.664]], "relaxed_in": "r²SCAN", "starting_structure": "a calculated one from the Open Quantum Materials Database"}, "ground_state": {"method": "r²SCAN", "program": "our DFT code", "energy_above_hull_meV_per_atom": 0, "magnetic_order": "none"}, "notes_on_the_results": {"notes": ["There are imaginary modes at 1 of the 8 wavevectors that were calculated. The lowest calculated mode is 50i cm⁻¹ at Γ. It has 100% of its kinetic energy on F, and moves the atoms mostly perpendicular to c. F moves furthest. So the crystal would distort at 0 K, unless zero-point motion prevents it. Heat can make such a structure stable, which harmonic phonons can't show.", "The sums over the modes don't count as values, since they need every mode to be real. With every imaginary mode, which is 0.1% of all, taken as a real one of the same size, the sums over the zone give a mean frequency of 277 cm⁻¹, a zero-point energy of 51.5 meV per atom, and at 298 K an entropy of 26.7 and a heat capacity of 20.8 J/(K·mol of atoms). The lowest gap in the spectrum runs from 172 to 189 cm⁻¹."]}, "run_times": {"this_property": ["Our DFT code, r²SCAN single point, 28 runs: from 11 s (8 atoms, 160 k-points) to 41 s (16 atoms, 80 k-points) on 4 vCPUs (AMD EPYC), summing to 14 min.", "Our DFT code, r²SCAN single point, 27 runs (32 atoms, 40 k-points): 15 to 29 s each on 16 vCPUs (AMD EPYC), summing to 9.5 min.", "Our DFT code, r²SCAN DFPT permittivity and Born charges with their ground state (8 atoms, 175 k-points, further k-points of its own for the field's response): 8 s on 16 vCPUs (AMD EPYC).", "phonopy, phonon spectrum and thermal properties from given force constants (8 atoms): 3 s on 4 vCPUs (AMD EPYC).", "phonopy, phonon density of states from given force constants (8 atoms): 2 s on 4 vCPUs (AMD EPYC).", "phonopy, phonon dispersion from given force constants (8 atoms): 2 s on 4 vCPUs (AMD EPYC).", "Together these used 3.5 vCPU-hours."]}}